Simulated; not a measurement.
{"formula": "Ca2CuO3", "space_group": "Immm", "property": "relaxed structure and ground state", "method": {"name": "BEEF-vdW", "program": "VASP 6.6.1", "in_general": "The crystal is relaxed with density functional theory in VASP, a plane-wave PAW code, using BEEF-vdW, a nonlocal van der Waals functional that was trained on molecules, solids and surfaces, with spin. DFT starts from a learned potential's guess (PET-MAD or PET-OMat) where that lies near the starting structure, and from the starting structure too where the guess goes far. A few collinear magnetic orders are tried wherever a moment survives, and the relaxation keeps the starting symmetry unless such an order lowers it. All this is at 0 K, for perfectly ordered crystals, without zero-point energy, spin–orbit coupling or a Hubbard U. VASP gives the energies, forces and stresses, and our own optimiser moves the atoms and the cell, with the stress corrected for the finite cutoff."}, "structure": {"cell": {"a": 3.303, "b": 3.848, "c": 12.281}, "sites": [["Ca", "4i", 0, 0, 0.3505], ["Cu", "2a", 0, 0, 0], ["O", "2d", 0.5, 0, 0.5], ["O", "4i", 0, 0, 0.1612]], "relaxed_in": "BEEF-vdW", "starting_structure": "a measured one from the Crystallography Open Database", "before_relaxation": {"space_group": "Immm", "cell": {"a": 3.259, "b": 3.779, "c": 12.239}, "sites": [["Ca", "4i", 0, 0, 0.35], ["Cu", "2a", 0, 0, 0], ["O", "2d", 0.5, 0, 0.5], ["O", "4i", 0, 0, 0.16]]}}, "values": {"volume_Å3_per_atom": 13.01, "density_g_per_cm3": 4.08, "formation_energy_eV_per_atom": -2.219, "band_gap_eV": 0.36, "least_direct_gap_eV": 0.57, "magnetic_order": "antiferromagnetic", "net_spin_moment_μB_per_formula_unit": 0.0, "largest_atomic_spin_moment_μB": 0.3}, "measured": ["Measured at an unlisted temperature: a = 3.259 Å, b = 3.779 Å and c = 12.239 Å (Teske and Müller-Buschbaum, Zeitschrift für anorganische und allgemeine Chemie, 1971; COD 2002257). The relaxed volume is 3.5% larger. In the measured cell, the relaxed fractional coordinates put every atom within 0.02 Å of its measured place."], "notes_on_the_results": {"notes": ["Relaxed Ca₂CuO₃: space group Immm, 6 atoms in the primitive cell, 13.01 Å³ per atom, 4.08 g/cm³", "Neighbours: Ca has 7 O (1 at 2.32, 2 at 2.47 and 4 at 2.54 Å). Cu has 4 O (2 at 1.92 and 2 at 1.98 Å) [CuO₄ square]. O1 has 2 Cu at 1.92 Å (180° apart) and 4 Ca at 2.47 Å. O2 has 1 Cu at 1.98 Å and 5 Ca (1 at 2.32 and 4 at 2.54 Å). The shortest Ca–Cu distance is 3.13 Å, Ca–Ca 3.30 Å and Cu–Cu 3.30 Å.", "Formation energy: −2.219 eV per atom, from fcc Ca (space group Fm-3m), fcc Cu (space group Fm-3m) and O₂ molecules.", "Magnetism: antiferromagnetic, with no net moment. Spins are parallel out to 3.30 Å, and opposed in all of the Cu–Cu pairs at 3.85 Å and in all at 5.07 Å. The spins form alternating (011) layers, 3.7 Å apart. The pairs that O bridges at over 140° are Cu–O–Cu at 3.85 Å (180°), all opposed. The moments within atomic spheres, whose radii are about 0.4 of each atom's shortest bond and so grow with it, are Cu ±0.30, O2 ±0.06 μB.", "This is the lowest state found from six collinear starts. On the structure relaxed from parallel spins, rougher runs with fewer k-points give the states these energies in meV per Cu, by the share of Cu–Cu pairs that are opposed: this order (none at 3.30 Å and all at 3.85 Å), −8.0; all at 3.30 Å and all at 3.85 Å, −6.5; no moments, 0. With each relaxed and with the full k-points, this state lies 19.0 meV per Cu below the state without moments. In the list, the state at 0 is a metal.", "Band gap (BEEF-vdW): 0.36 eV, indirect. The least direct gap is 0.57 eV. That is in the zone of the magnetic cell, which is twice as large as the crystal's primitive cell and folds its bands."]}, "run_times": {"this_calculation": ["VASP, BEEF-vdW single point, 12 runs: from 22 s (6 atoms, 256 k-points, light settings) to 4.6 min (12 atoms, 288 k-points, spin-polarised) on 16 vCPUs, summing to 15 min.", "The learned potential PET-OMat, finite-difference Hessian to precondition DFT's relaxation, 2 runs: 8 s (6 atoms) and 11 s (12 atoms) on 4 vCPUs (AMD EPYC).", "VASP, BEEF-vdW relaxation, 2 runs (3 steps): 81 s (6 atoms, 243 k-points) and 10 min (12 atoms, 288 k-points, spin-polarised) on 16 vCPUs (AMD EPYC).", "VASP, BEEF-vdW single point with band energies (12 atoms, 288 k-points, bands at 328 k-points, spin-polarised): 17 min on 16 vCPUs (AMD EPYC).", "Together these used 12 vCPU-hours."]}}